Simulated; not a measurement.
{"formula": "AgCuHgSnSe4", "space_group": "I-4", "property": "plasma frequency and Fermi velocity", "method": {"name": "r²SCAN+rVV10", "program": "The DFT code and BoltzTraP2 26.3.1", "known_error": "In our tests on 28 metals, its plasma frequencies missed the measured ones by 13% in the median and were mostly too high, most of all in the magnets Fe and FeSn, at 1.7 and 2.6 times the measured."}, "notes": ["The remaining notes are on the crystal's structure and ground state.", "r²SCAN+rVV10 puts Cu's and Ag's filled d levels too high, so such a compound's gap is typically 0.6 to 1.1 eV too narrow, and can close."], "caution": "Some of these results are doubtful; see the notes after them.", "structure": {"cell": {"a": 5.82, "c": 12.243}, "sites": [["Ag", "2a", 0, 0, 0], ["Cu", "2c", 0, 0.5, 0.25], ["Hg", "2b", 0, 0, 0.5], ["Sn", "2d", 0, 0.5, 0.75], ["Se", "8g", 0.2334, 0.2587, 0.1349]], "relaxed_in": "r²SCAN+rVV10", "starting_structure": "a calculated one from the Open Quantum Materials Database"}, "values": {"plasma_frequency_eV": null, "rms_fermi_velocity_1e5_m_per_s": null, "resistivity_times_mean_free_path_1e-16_ohm_m2": null}, "ground_state": {"method": "r²SCAN+rVV10", "program": "dft", "energy_above_hull_meV_per_atom": 23, "magnetic_order": "none"}, "notes_on_the_results": {"notes": ["BoltzTraP2 interpolated the bands from 2795 irreducible k-points. The sums over the Fermi surface are at 300 K, without spin–orbit coupling. The plasma frequency is Drude's, unscreened. All electrons are taken to have one mean free path λ, which isn't calculated. Correlations that make electrons heavier are left out. The figures below failed a check, so they are only a guide, and aren't given as values.", "The plasma frequency is 0.26 eV in the ab plane and 0.19 along c, with a root mean square of 0.24. The root-mean-square velocity is 3.48 × 10⁵ m/s.", "The resistivity times λ is 3200 × 10⁻¹⁶ Ω m² in the ab plane and 5400 along c, with a harmonic mean of 3700. A product of over 999 isn't given as a value, since it is only rough, and the k-mesh's noise can make it far too low.", "With under 0.02 states per eV and atom at the Fermi level the sums are unsure, since the k-meshes may miss or misjudge such small pockets of carriers. The valence and conduction bands overlap by next to nothing, if at all, so the number of carriers depends strongly on the temperature.", "These figures aren't settled: between the two densest k-meshes that were used, the lowest, the middle and the highest plasma frequency differ by 0.02, 0.02 and 0.02 eV, and their root mean square by 8%.", "A plasma frequency under 0.2 eV may be mostly the k-mesh's noise.", "These figures fail our check of the slopes at some points, where the interpolated ones are about 7% too steep."]}, "run_times": {"this_property": ["r²SCAN+rVV10 single point with band energies, 10 runs (8 atoms, 200 k-points): from 12 s (bands at 150 k-points) to 2.5 min (bands at 1,397 k-points) on 16 vCPUs, summing to 10 min.", "BoltzTraP2, band interpolation and Boltzmann transport, 5 runs (8 atoms, 4 bands): from 2 s (67 irreducible k-points) to 37 s (2,795 irreducible k-points) on 4 vCPUs (Intel Xeon), summing to 49 s.", "Together these used 2.7 vCPU-hours."]}}